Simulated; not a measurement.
{"series": "Ta on Zn's site in different crystals, at a charge of +3, as a scatterer of heat", "what_changes": "the host, in order of its own conductivity", "about": "These values are gathered from the members' own records, and the series may have further members that aren't given here. A pair of members is compared in the methods that have both. The methods disagree on it if two put it in opposite orders, each by more than any stated margin, and it's otherwise too close to tell if one is within that margin. Signs are counted likewise. A percentage is null where the mean size is within the margin. Agreement between methods doesn't show that they're right.", "quantities": [{"quantity": "the thermal resistivity that 1e20 defects per cm³ add at 300 K, in m K/kW", "methods_and_checks": ["Each value is from VASP's force constants in that method, our T-matrix for one defect, and phono3py's Boltzmann equation, with our own sum over the three lowest branches. HSE06 and PBEsol take part of their force constants from r²SCAN, so the three aren't independent. Scattering by free carriers is left out, and for dopants that give them the measured added resistivity is typically four times r²SCAN's. For other impurities r²SCAN's is typically off by a factor of 1.6, either way. Both missed our pass mark of 1.5. Defects nearly always lower the conductivity, so the tally of signs says little here."], "members": [{"member": "ordered InGaZnO4", "r²SCAN": 18.7, "HSE06": 18.7, "PBEsol": 18.3}, {"member": "ZnO", "r²SCAN": 27.1, "PBEsol": 26.9}], "agreement": {"all methods": {"on_each_member's_sign": {"agree": 2, "disagree": 0}, "on_each_pair's_order": {"agree": 1, "disagree": 0}}, "PBEsol against r²SCAN": {"on_each_member's_sign": {"agree": 2, "disagree": 0}, "on_each_pair's_order": {"agree": 1, "disagree": 0}, "mean_difference": -0.3, "mean_absolute_difference_as_percent_of_the_mean_size": 1.3, "mean_absolute_difference_in_changes_between_members_as_percent_of_their_mean_size": 2.4}}}, {"quantity": "the fall in the conductivity, as a mean over directions, at 300 K with 1e20 defects per cm³, in per cent", "methods_and_checks": ["Each value is from VASP's force constants in that method, our T-matrix for one defect, and phono3py's Boltzmann equation, with our own sum over the three lowest branches. HSE06 and PBEsol take part of their force constants from r²SCAN, so the three aren't independent. Scattering by free carriers is left out, and for dopants that give them the measured added resistivity is typically four times r²SCAN's. For other impurities r²SCAN's is typically off by a factor of 1.6, either way. Both missed our pass mark of 1.5. Defects nearly always lower the conductivity, so the tally of signs says little here."], "members": [{"member": "ordered InGaZnO4", "r²SCAN": 31.6, "HSE06": 32.2, "PBEsol": 29.9}, {"member": "ZnO", "r²SCAN": 55.2, "PBEsol": 54.2}], "agreement": {"margin": 1.0, "all methods": {"on_each_member's_sign": {"agree": 2, "disagree": 0}, "on_each_pair's_order": {"agree": 1, "disagree": 0}}, "PBEsol against r²SCAN": {"on_each_member's_sign": {"agree": 2, "disagree": 0}, "on_each_pair's_order": {"agree": 1, "disagree": 0}, "mean_difference": -1.35, "mean_absolute_difference_as_percent_of_the_mean_size": 3.1, "mean_absolute_difference_in_changes_between_members_as_percent_of_their_mean_size": 3.0}}}, {"quantity": "the guest's mean stiffness against being moved alone, as a change in per cent from that of the atom that it replaces", "methods_and_checks": ["Each value is from VASP's force constants in that method, our T-matrix for one defect, and phono3py's Boltzmann equation, with our own sum over the three lowest branches. HSE06 and PBEsol take part of their force constants from r²SCAN, so the three aren't independent. Scattering by free carriers is left out, and for dopants that give them the measured added resistivity is typically four times r²SCAN's. For other impurities r²SCAN's is typically off by a factor of 1.6, either way. Both missed our pass mark of 1.5."], "members": [{"member": "ordered InGaZnO4", "r²SCAN": 319.0, "HSE06": 331.0, "PBEsol": 322.0}, {"member": "ZnO", "r²SCAN": 248.0, "PBEsol": 250.0}], "agreement": {"margin": 2.0, "all methods": {"on_each_member's_sign": {"agree": 2, "disagree": 0}, "on_each_pair's_order": {"agree": 1, "disagree": 0}}, "PBEsol against r²SCAN": {"on_each_member's_sign": {"agree": 2, "disagree": 0}, "on_each_pair's_order": {"agree": 1, "disagree": 0}, "mean_difference": 2.5, "mean_absolute_difference_as_percent_of_the_mean_size": 0.9, "mean_absolute_difference_in_changes_between_members_as_percent_of_their_mean_size": 1.4}}}]}